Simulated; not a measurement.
{"formula": "Cs3TbAc2Se6", "space_group": "C2/m", "property": "band gap", "method": {"name": "HSE06, without phonons or spin–orbit coupling, but for the values that name the coupling", "program": "our DFT code", "known_error": "In our tests on six semiconductors with 4f electrons in the core, HSE06's gap was narrower than the measured one, mostly an edge of absorption, by 0.35 eV on average and by up to 0.6."}, "notes": ["HSE06's band edges were sought on its k-mesh, at points where the ground state's bands lie at or near their edges, and where its own levels pointed to a narrower gap. So a place that symmetry doesn't fix is usually taken from those bands, and is only rough.", "Real 4f levels can lie within the gap, and absorb light below it.", "Coordinates of k are in the reciprocal axes of the conventional cell.", "The remaining notes are on the crystal's structure and ground state.", "Tb is calculated as trivalent, with its 4f electrons held in the core, so their moment and levels are left out. Its PAW file is pslibrary's, regenerated with an added f projector that was set by agreement with VASP.", "The ground state's values with spin–orbit coupling are our DFT code's without it, plus the changes that VASP finds in r²SCAN, since our DFT code can't add it with our PAW files that hold 4f electrons in the core."], "caution": "The crystal's structure or ground state is in some doubt; see the notes after the results.", "structure": {"cell": {"a": 7.748, "b": 13.416, "c": 8.732, "beta": 107.22}, "sites": [["Cs", "2a", 0, 0, 0], ["Cs", "4g", 0, 0.33, 0], ["Tb", "2d", 0, 0.5, 0.5], ["Ac", "4h", 0, 0.1664, 0.5], ["Se", "4i", 0.2508, 0, 0.6957], ["Se", "8j", 0.222, 0.3427, 0.694]], "relaxed_in": "r²SCAN+rVV10", "starting_structure": "a calculated one from the Alexandria database"}, "values": {"band_gap_eV": 2.99, "gap_type": "indirect", "valence_top_at": "Γ", "conduction_bottom_at": "zone-boundary point k = (0, 1, 0)", "least_direct_gap_eV": 3.2, "least_direct_gap_at": "near k = (0.52, 0.35, −0.48)", "band_gap_with_spin_orbit_eV": 2.82, "least_direct_gap_with_spin_orbit_eV": 3.07}, "ground_state": {"method": "r²SCAN+rVV10", "program": "our DFT code", "energy_above_hull_meV_per_atom": 13, "band_gap_eV": 2.5, "band_gap_with_spin_orbit_eV": 2.34, "magnetic_order_without_4f_moments": "none"}, "notes_on_the_results": {"notes": ["The gap with spin–orbit coupling is HSE06's, less the 0.17 eV that the coupling takes from the gap in VASP's r²SCAN on this structure. That is only an estimate, and may be too wide, since VASP's band edges weren't searched for. The least direct gap with it is estimated in the same way. The coupling can't be added in our DFT code, since our PAW files with 4f electrons in the core are only scalar-relativistic.", "The remaining notes are on the crystal's structure and ground state.", "The ground state's band edges weren't searched for again with spin–orbit coupling, so its gap with that may be too wide."]}, "run_times": {"this_property": ["Our DFT code, HSE06 single point with band energies (12 atoms, 3×3×3 k-mesh, bands at 7 k-points): 6.7 min on 32 vCPUs (Intel Xeon)."]}}